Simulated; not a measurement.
{"formula": "CuZnP2O7", "space_group": "P-1", "property": "effective masses", "method": {"name": "r²SCAN without spin–orbit coupling or phonons, as the bare bands' conductivity masses, averaged over each edge's carriers at 300 K", "program": "The DFT code and BoltzTraP2 26.3.1"}, "notes": ["A carrier's mass is the harmonic mean over directions.", "The distance to the next band is the least at one k-point, among the states within 0.1 eV of the edge.", "The moments are held in their order, which a real crystal may have lost at 300 K. Another order, even of nearly the same energy, can halve or double a heavy mass.", "Values are capped at 50 mₑ. A heavier mass is only rough, and the interpolation's noise can make it far too light.", "The remaining notes are on the crystal's structure and ground state.", "r²SCAN can choose the wrong magnetic order, or give one to a crystal that really has none."], "caution": "Some of these results are doubtful; see the notes after them.", "structure": {"cell": {"a": 6.08, "b": 6.279, "c": 7.112, "alpha": 69.68, "beta": 75.96, "gamma": 80.83}, "sites": [["Cu", "2i", 0.1617, 0.0939, 0.2763], ["Zn", "2i", 0.4403, 0.285, 0.6986], ["P", "2i", 0.1002, 0.6388, 0.174], ["P", "2i", 0.3418, 0.7895, 0.7355], ["O", "2i", 0.1027, 0.3943, 0.3093], ["O", "2i", 0.1311, 0.248, 0.8659], ["O", "2i", 0.1528, 0.9486, 0.6451], ["O", "2i", 0.2352, 0.7849, 0.2344], ["O", "2i", 0.25, 0.6225, 0.9557], ["O", "2i", 0.4561, 0.6301, 0.6138], ["O", "2i", 0.4888, 0.0663, 0.2445]], "relaxed_in": "r²SCAN", "starting_structure": "a calculated one from the Alexandria database"}, "values": {"electron_mass_mₑ": 18, "electron_masses_by_direction_mₑ": {"at 8° from [110]": 10, "at 10° from [1−10]": 15, "at 2° from the normal to the ab plane": "over 50"}, "electron_density_of_states_mass_mₑ": 13, "effective_density_of_conduction_states_at_300_K_per_cm3": 1.2e+21, "distance_to_the_next_conduction_band_of_its_spin_eV": 0.0, "hole_mass_mₑ": 21, "hole_masses_by_direction_mₑ": {"along [1−11]": 8.8, "at 16° from [110]": 48, "at 12° from [1−1−1]": "over 50"}, "hole_density_of_states_mass_mₑ": 16, "effective_density_of_valence_states_at_300_K_per_cm3": 1.7e+21, "distance_to_the_next_valence_band_of_its_spin_eV": 0.0}, "ground_state": {"method": "r²SCAN", "program": "dft", "energy_above_hull_meV_per_atom": 10, "magnetic_order": "antiferromagnetic"}, "notes_on_the_results": {"notes": ["Electrons: 10.3 mₑ at 8° from [110], 15.0 at 10° from [1−10] and 200 at 2° from the normal to the ab plane, with a harmonic mean of 17.8. Their density-of-states mass, with all bands and valleys, is 13.3 mₑ. At the edge's own wavevector, the next band of its spin lies 0.05 eV higher. Among the states within 0.1 eV of the edge, that vertical distance falls to zero.", "Holes: 8.82 mₑ along [1−11], 47.7 at 16° from [110] and 100 at 12° from [1−1−1], with a harmonic mean of 20.8. Their density-of-states mass, with all bands and valleys, is 16.3 mₑ. At the edge's own wavevector, the next band of its spin lies 0.12 eV lower. Among the states within 0.1 eV of the edge, that vertical distance falls to zero.", "HSE06 puts a band edge in another valley, so the masses may differ from these.", "The gap of these bands, 1.88 eV, is well under HSE06's, 4.40, but HSE06 can overstate the gaps of such compounds, so either may be the nearer.", "The magnetic cell is twice as large as the crystal's primitive cell. That folds the bands, so the next band can be the same one, brought from another wavevector.", "The remaining notes are on the crystal's structure and ground state.", "The crystal lies 10 meV per atom above another structure of this formula, one from the Materials Project in space group P-1 too but with its atoms arranged differently.", "Without a U, the gap in r²SCAN of a compound with moments on an open d shell can be several times too narrow."], "on_the_method": {"known_error": "We have no test on magnets or on bands as narrow as its electrons' and holes', whose masses depend strongly on the functional, and whose real carriers often hop as small polarons."}}, "run_times": {"this_property": ["r²SCAN single point with band energies, 9 runs (44 atoms, 84 k-points, spin-polarised): from 36 s (bands at 7 k-points) to 2.5 min (bands at 160 k-points) on 16 vCPUs (AMD EPYC), summing to 15 min.", "BoltzTraP2, band interpolation and Boltzmann transport (44 atoms, 18 bands, 327 irreducible k-points): 9 s on 4 vCPUs (AMD EPYC).", "Together these used 4.0 vCPU-hours."]}}